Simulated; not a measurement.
{"formula": "TiWB3", "space_group": "Cmcm", "property": "optical response and colour of a metal", "method": {"name": "r²SCAN", "program": "dft", "known_error": "In our tests on 21 metals, its reflectance near 633 nm missed the measured one by 4 percentage points in the median, but by 19 to 28 in copper, TiN and AuAl₂, and in an earlier test by 38 in VN."}, "notes": ["The spectrum is that of independent particles, without local fields or spin–orbit coupling. The free electrons' damping isn't calculated, but taken as 0.1 eV. The transitions between bands are smeared by 0.1 eV, and their lifetimes, which would smooth peaks and dips, are left out.", "A reflectance is a flat surface's at normal incidence, and the colour is that of its mirror reflection in daylight. They and ε are means over polarisations. The film is free-standing and has that mean ε, and the sunlight is AM1.5G. The sphere is far smaller than the wavelength, and a value for a range is a mean over photon energy.", "The lowest plasmon is taken as the first energy at which ε₁ rises through zero with an ε₂ under 2, or under 5 if that zero is sharp."], "structure": {"cell": {"a": 3.191, "b": 18.928, "c": 3.055}, "sites": [["Ti", "4c", 0, 0.0701, 0.25], ["W", "4c", 0, 0.7959, 0.25], ["B", "4c", 0, 0.3849, 0.25], ["B", "4c", 0, 0.4773, 0.25], ["B", "4c", 0, 0.6649, 0.25]], "relaxed_in": "r²SCAN", "starting_structure": "a calculated one, made by putting other elements into a structure from the Materials Project or the Crystallography Open Database and relaxing it with the learned potential PET-OMat"}, "values": {"unscreened_plasma_energy_of_free_electrons_eV": 4.92, "least_unscreened_plasma_energy_over_polarisations_eV": 4.68, "polarisation_of_plasmon_and_onset": "none, as they are those of the mean ε", "lowest_plasmon_eV": null, "interband_onset_eV": null, "reflectance_percent": {"450 nm": 51, "550 nm": 54, "633 nm": 55, "650 nm": 55}, "permittivity_at_633_nm": {"ε1": -0.3, "ε2": 21}, "interband_ε2": {"0.5 eV": 56, "0.75 eV": 54, "1 eV": 44, "1.25 eV": 36, "1.5 eV": 27, "2 eV": 21, "3 eV": 16, "5 eV": 11}, "plasmonic_quality_−ε1/ε2_at_633_nm": 0.01, "colour_CIELAB": {"L*": 79, "a*": -1, "b*": 3, "C*": 3}, "sunlight_absorbed_by_an_opaque_piece_percent": 39, "daylight_through_a_10_nm_film_percent": 21, "width_of_hyperbolic_range_eV": 0.0, "absorption_of_a_small_sphere_in_water_um2_per_um3": {"400 to 700 nm": 14, "700 to 1350 nm": 4.6}, "mean_interband_ε2_from_800_to_2500_nm": 43}, "ground_state": {"method": "r²SCAN", "program": "dft", "energy_above_hull_meV_per_atom": 2, "magnetic_order": "none"}, "notes_on_the_results": {"notes": ["The free electrons' plasma energy is 4.92 eV (4.7 along a, 5.0 along b and 5.0 along c). The mean ε₁ first rises through zero at 2.02 eV, but with an ε₂ of 21 that is too damped to count as a plasmon. The mean ε has no plasmon up to 24 eV.", "The mean ε₂ of the transitions between bands is already over 1 at 0.3 eV, the lowest energy that is looked at, so no onset is given.", "At 633 nm, by axis, ε is −3.6 + 25i along a, 0.04 + 21i along b and 2.7 + 18i along c. Depending on the polarisation, it reflects 60% along a, 54% along b and 50% along c, a contrast of 10 points.", "The absorption of a small sphere of it in water has no strong, clear peak between 0.5 and 5 eV, but rises to 43 μm² per μm³ by 5 eV. The sphere's plasmon needs ε₁ near −3.5 and a small ε₂.", "From 2.57 eV to 4.07 eV, ε₁ is negative for one polarisation and positive for another, and that is the widest of several such stretches. But to count as hyperbolic it has to be larger in size than ε₂ in both, and no such range is 0.05 eV wide. Within that stretch it comes nearest at 3.22 eV, where ε is −0.45 + 16i along a, −1.7 + 14i along b and 1.7 + 13i along c."]}, "run_times": {"this_property": ["r²SCAN single point with independent-particle optics (10 atoms, 630 k-points, 53 empty bands, k·p interpolation between the k-points): 21 min on 4 vCPUs (AMD EPYC)."]}}